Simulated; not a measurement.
{"formula": "FeTe6O13", "space_group": "P-1", "property": "relaxed structure and formation energy", "method": {"name": "r²SCAN+U (U = 2.5 eV on Fe)", "program": "our DFT code", "known_error": "On oxides and halides with a U in our tests, it missed measured formation enthalpies by 0.03 eV per atom and volumes by 1% on average. Its competing phases and elements may have used any of our builds. Put on one zero, their energies agreed within 0.13 meV per atom in nine of ten, but about one magnetic run in fifty ended in another state."}, "notes": ["A learned potential took the relaxation's first steps, and DFT finished it. No distortion of lower symmetry was looked for, except any that an order of spins or orbitals brings, so the crystal may be unstable against one.", "The values with spin–orbit coupling rest on a further run, with no atom moved and the spins started along c. All the others leave it out. In our tests on six compounds, our DFT code and VASP differed by 0.01 eV per atom on average in the coupling's effect on the formation energy.", "The hull is built from a list of measured and predicted phases of these elements, in the same method. Most of those were relaxed by a learned potential and then loosely by DFT, which in a few left the potential's cell as it was.", "The energies of the metals with a U, and of O₂, F₂ and Cl₂, each have a shift that is fitted to measured formation enthalpies.", "A label such as Te1 counts that element's sites, in the structure's order.", "The crystal's structure is within 0.1 Å of space group R-3.", "The formation energy is relative to Fe's fitted energy, trigonal Te and O₂'s fitted energy.", "Our list of phases has no other structure of this formula, so none was compared.", "In our tests on oxides, the gap in r²SCAN with a U missed measured ones by 0.5 eV on average, and was about as often too wide as too narrow.", "r²SCAN+U can choose the wrong magnetic order, or give one to a crystal that really has none.", "With a U, an order of the d orbitals can distort a crystal far more than it really does."], "caution": "Some of these results are doubtful; see the notes after them.", "values": {"formation_energy_eV_per_atom": -1.208, "energy_above_hull_meV_per_atom": 2, "band_gap_eV": 2.14, "gap_is_direct": false, "least_direct_gap_eV": 2.15, "density_g_per_cm3": 5.88, "volume_Å3_per_atom": 14.55, "magnetic_order": "antiferromagnetic", "kind_of_order_is_decided_in_this_method": true, "net_moment_μB_per_formula_unit": 0.0, "formation_energy_with_spin_orbit_eV_per_atom": -1.191, "band_gap_with_spin_orbit_eV": 2.09, "dimensions_of_bonding": 3, "is_polar": false, "nearest_neighbours_Å": {"Te–O": 1.86, "Fe–O": 2.09}, "neighbours": {"Fe": "6 O at 2.09 to 2.22 Å [FeO₆ octahedron, angles 75 to 99°]", "Te1, Te2, Te3, Te4, Te5 and Te6": "4 O at 1.86 to 2.22 Å", "O1, O5 and O9": "1 Te at 1.86 Å and 1 Fe at 2.09 to 2.11 Å (Te–O–Fe 130 to 131°)", "O2, O10 and O12": "2 Te at 1.95 to 2.18 Å and 1 Fe at 2.20 to 2.22 Å", "O3, O4 and O7": "2 Te at 1.92 to 2.03 Å (138° apart)", "O6, O8 and O13": "2 Te (1 at 1.86 and 1 at 2.21 to 2.22 Å) (131 to 132° apart)", "O11": "3 Te at 2.14 Å"}, "lowest_mixture_of_other_formulas": [{"formula": "TeO2", "space_group": "P4_32_12", "share_of_atoms": 0.562, "formation_energy_eV_per_atom": -1.155, "structure_is_from": "the Materials Project"}, {"formula": "Fe2Te4O11", "space_group": "P2_1/c", "share_of_atoms": 0.425, "formation_energy_eV_per_atom": -1.319, "structure_is_from": "the Materials Project"}, {"formula": "Te", "share_of_atoms": 0.013}], "energy_above_that_mixture_meV_per_atom": 2}, "structure": {"cell": {"a": 8.692, "b": 8.721, "c": 8.731, "alpha": 71.92, "beta": 72.01, "gamma": 72.11}, "sites": [["Fe", "2i", 0.2431, 0.2422, 0.2428], ["Te", "2i", 0.031, 0.9209, 0.3229], ["Te", "2i", 0.0777, 0.6773, 0.9706], ["Te", "2i", 0.1668, 0.4871, 0.5575], ["Te", "2i", 0.3248, 0.0295, 0.9202], ["Te", "2i", 0.4418, 0.8331, 0.5135], ["Te", "2i", 0.4876, 0.5577, 0.1663], ["O", "2i", 0.0441, 0.383, 0.1342], ["O", "2i", 0.101, 0.4224, 0.3973], ["O", "2i", 0.11, 0.8751, 0.8008], ["O", "2i", 0.1257, 0.1986, 0.8887], ["O", "2i", 0.1366, 0.0418, 0.3837], ["O", "2i", 0.1972, 0.699, 0.4453], ["O", "2i", 0.2003, 0.8889, 0.1253], ["O", "2i", 0.3001, 0.5551, 0.8045], ["O", "2i", 0.385, 0.1357, 0.0405], ["O", "2i", 0.3973, 0.1011, 0.422], ["O", "2i", 0.4118, 0.4112, 0.4109], ["O", "2i", 0.4213, 0.3975, 0.1016], ["O", "2i", 0.446, 0.196, 0.6983]], "relaxed_in": "r²SCAN+U (U = 2.5 eV on Fe)", "before_relaxation": {"source": "a calculated one from the Materials Project", "space_group": "R-3", "cell": {"a": 10.194, "c": 19.055}, "sites": [["Fe", "6c", 0, 0, 0.2428], ["Te", "18f", 0.0625, 0.2335, 0.9089], ["Te", "18f", 0.0818, 0.2374, 0.4044], ["O", "6c", 0, 0, 0.4125], ["O", "18f", 0.0008, 0.2522, 0.5523], ["O", "18f", 0.0523, 0.1967, 0.8123], ["O", "18f", 0.0545, 0.1827, 0.0714], ["O", "18f", 0.0902, 0.8857, 0.3068]]}}, "notes_on_the_results": {"notes": ["The crystal's relaxation began in space group R-3 with 40 atoms in the primitive cell, and didn't keep that symmetry.", "Through its 6 O, Fe shares corners with 9 Te. Through their 4 O, Te1, Te2 and Te4 each share corners with 1 Fe and 3 Te (Te–O–Te 131 to 138°). Through their 4 O, Te3, Te5 and Te6 each share an edge with 1 Te, and corners with 2 Fe and 3 Te (Te–O–Te 120 to 132°).", "The relaxed crystal is itself among the listed phases, one from the Materials Project, and the Materials Project or the COD lists a sample in its space group.", "Occupations of the d shells' natural orbitals, out of 1 for each spin, with U = 2.5 eV on Fe: Fe, majority 1.00 × 2, 0.99 × 3 and minority 0.98, 0.10, 0.09, 0.03 × 2.", "The electrons with a U may settle in several states, and this is the lowest that a search found in this cell. The orbitals with a U have less symmetry than the starting structure, and the atoms were free to follow.", "The band gap is indirect, from the zone-boundary point k = (0.5, 0.5, 0) to the zone-boundary point k = (0.5, 0.5, 0.5). The least direct gap lies at the zone-boundary point k = (0.5, 0.5, 0.5). Here k is in the reciprocal axes of the conventional cell."]}, "run_times": {"relaxation_and_ground_state": ["The learned potential PET-OMat, first guess at the structure, which DFT may not use (40 atoms): 12 s on 4 vCPUs (AMD EPYC).", "Our DFT code, r²SCAN+U single point, 30 runs: from 14 s to 8.2 min (both of those: 40 atoms, 3×3×3 k-mesh, spin-polarised) on 16 vCPUs (AMD EPYC), summing to 58 min.", "Our DFT code, r²SCAN+U search for the lowest filling of the orbitals, 3 runs (40 atoms, spin-polarised, light settings): from 4.0 min (8 k-points) to 12 min (9 k-points) on 16 vCPUs (AMD EPYC), summing to 21 min.", "Our DFT code, r²SCAN+U relaxation, 5 runs (40 atoms, spin-polarised): from 3.7 min (3×3×3 k-mesh, 9 steps) to 25 min (3×3×3 k-mesh, 23 steps) on 16 vCPUs (AMD EPYC), summing to 48 min.", "Our DFT code, r²SCAN+U single point with band energies, 6 runs (40 atoms, spin-polarised): from 44 s (12 k-points, bands at 15 k-points) to 3.2 min (80 k-points, bands at 30 k-points) on 16 vCPUs (AMD EPYC), summing to 15 min.", "Our DFT code, r²SCAN+U+SOC single point with band energies (40 atoms, 12 k-points, bands at 15 k-points): 16 min on 16 vCPUs (AMD EPYC).", "Together these used 42 vCPU-hours."]}}